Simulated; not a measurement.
{"formula": "Sr2ScAsO6", "space_group": "Fm-3m", "property": "electronic permittivity and Born charges", "method": {"name": "HSE06 perturbation theory, with the ions held, on the structure from r²SCAN", "program": "dft", "known_error": "In our tests of HSE06 on 19 crystals without moments, the electronic permittivity was typically 2% from the measured one, and at worst 35% too low."}, "notes": ["The indices and the reflectance, at normal incidence, hold well below the gap and above the vibrations, and the polarisability is by Clausius and Mossotti's relation.", "Tensors have x along a and y in the plane of a and b, and a Born tensor is that of the atom at its site's listed position, with a row for each direction of the field.", "The structure's stability wasn't tested in HSE06.", "The remaining notes are on the crystal's structure and ground state.", "The gap in r²SCAN is typically 20 to 30% too narrow, by our tests."], "values": {"electronic_permittivity": 3.83, "refractive_index": 1.96, "principal_refractive_indices": [1.957, 1.957, 1.957], "birefringence": 0.0, "reflectance_below_the_gap": 0.105, "electronic_polarisability_Å3_per_formula_unit": 13.8, "electronic_permittivity_tensor": [[3.83, 0, 0], [0, 3.83, 0], [0, 0, 3.83]], "born_charges_e": [{"site": "Sr", "mean": 2.55}, {"site": "Sc", "mean": 4.29}, {"site": "As", "mean": 5.18}, {"site": "O", "mean": -2.43, "tensor": [[-3.55, 0, 0], [0, -1.87, 0], [0, 0, -1.87]]}]}, "structure": {"cell": {"a": 7.811}, "sites": [["Sr", "8c", 0.25, 0.25, 0.25], ["Sc", "4a", 0, 0, 0], ["As", "4b", 0.5, 0.5, 0.5], ["O", "24e", 0.265, 0, 0]], "relaxed_in": "r²SCAN", "starting_structure": "a calculated one from the Alexandria database"}, "ground_state": {"method": "r²SCAN", "program": "dft", "energy_above_hull_meV_per_atom": 28, "magnetic_order": "none"}, "run_times": {"this_property": ["HSE06 single point (10 atoms, 3×3×3 k-mesh): 10 s on 16 vCPUs (Intel Xeon).", "HSE06 DFPT permittivity and Born charges with their ground state (10 atoms, 3×3×3 k-mesh, further k-points of its own for the field's response): 23 s on 16 vCPUs (Intel Xeon).", "Together these used 8.8 vCPU-minutes."]}}